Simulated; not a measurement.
{"formula": "Pt2Ge3", "space_group": "Pnma", "property": "surface energy and work function", "of": {"face": "(1 0 0)", "terminations": ["Pt, with Ge at 1.00 Å, Ge at 1.60 Å and Pt at 2.61 Å beneath it as cut", "Ge, with Ge at 0.67 Å and Pt at 1.72 Å beneath it as cut"]}, "method": {"name": "r²SCAN on a slab", "program": "our DFT code", "known_error": "In our r²SCAN tests, work functions were 0.2 eV too low on average and up to 0.7 (37 faces of 16 crystals), and five elements' mean surface energies within 21% of measurement; compounds' are untested."}, "notes": ["The surface stress is rough: in our test on one face of a metal, it went from 0.8 to 1.9 N/m with the mesh and the thickness.", "The cut breaks 14.0 Pt–Ge (2.55 to 2.56 Å), 4.7 Ge–Ge (2.52 Å) and 4.7 Pt–Pt (2.97 Å) bonds per nm², for the two new faces together.", "The slab's two sides differ, so its energy and stress are their means, and any pair of numbers is in the order of the terminations.", "The slab is bare and stoichiometric. A learned potential (PET-OMat) chose its cut and starting positions, from which r²SCAN relaxed it, with its middle held. A reconstruction may have been missed, and no other thickness was tried.", "The values leave out spin–orbit coupling."], "values": {"mean_surface_energy_J_per_m2": 1.38, "work_function_eV": [4.65, 4.76], "mean_tensile_surface_stress_averaged_over_directions_N_per_m": 0.4, "outer_atoms_move_out_from_slab_middle_A": [{"Pt": -0.24}, {"Ge": 0.05}]}, "structure": {"cell": {"a": 16.414, "b": 3.452, "c": 6.212}, "sites": [["Pt", "4c", 0.0067, 0.25, 0.1964], ["Pt", "4c", 0.3295, 0.25, 0.2077], ["Ge", "4c", 0.0707, 0.25, 0.5621], ["Ge", "4c", 0.2682, 0.25, 0.8401], ["Ge", "4c", 0.3883, 0.25, 0.5885]], "relaxed_in": "r²SCAN", "starting_structure": "a calculated one from the Materials Project", "slab": {"atoms": 20, "thickness_A": 16.4, "surface_cell": {"a": 3.45, "b": 6.21, "gamma": 90.0}}}, "ground_state": {"method": "r²SCAN", "program": "our DFT code", "energy_above_hull_meV_per_atom": 0, "magnetic_order": "none"}, "notes_on_the_results": {"notes": ["Another cut of this face gives 1.35 J/m², as the mean of its two sides.", "The remaining notes are on the crystal's structure and ground state.", "An estimate puts this formula's other structure higher. It rests on a stored DFT result in ABINIT's r²SCAN, shifted by a fit to the scale of our DFT code's r²SCAN. Only the shift depends on a structure that a learned potential relaxed."]}, "run_times": {"this_property": ["The learned potential PET-OMat, first guess at the structure, which DFT may not use (20 atoms): 11 s on 4 vCPUs (AMD EPYC).", "The learned potential PET-OMat, screening and relaxations of candidate slabs, 4 runs: from 98 s (at most 112 atoms, 1 face) to 4.2 min (at most 112 atoms, 13 faces) on 16 vCPUs (AMD EPYC), summing to 12 min.", "Our DFT code, r²SCAN relaxation in a fixed cell, 4 runs (cell with vacuum): from 44 s (20 atoms, 66 k-points, 5 steps) to 5.0 min (80 atoms, 18 k-points, 6 steps) on 16 vCPUs (AMD EPYC), summing to 10 min.", "Our DFT code, r²SCAN single point, 8 runs: from 45 s (20 atoms, 576 k-points) to 4.9 min (80 atoms, 32 k-points, cell with vacuum) on 16 vCPUs (AMD EPYC), summing to 16 min.", "Together these used 10 vCPU-hours.", "These runs were for 4 cuts of its faces together."]}}